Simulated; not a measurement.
{"formula": "La5AgSi2", "space_group": "I4/mcm", "property": "orbital make-up of the electronic states", "method": {"name": "r²SCAN, with Löwdin's projections of the states", "program": "our DFT code", "known_error": "In our tests on 61 crystals, our DFT code and VASP agreed within 0.05 eV on a centre and 1 point on a share nine times in ten, but another choice of orbitals often changes a share by 10 to 60% of itself, and typically moves a centre by 0.1 eV, or by 0.3 for an early metal's d and 0.7 for a metal's p."}, "notes": ["Our DFT code projects the states on free atoms' orbitals, made orthogonal by Löwdin's method, and our own script averages over energy, so counts and shares are approximate.", "A shell's centre is the mean energy of the middle 80% of its filled states, over all its element's atoms, and its marks are the means around their 10% and 90% points. Its count includes its share of the bonds, so a formally empty shell has one too.", "Energies are from the Fermi level, and states are counted down to −12 eV, or −17 for La 5d and Si 3p. A shell may have gaps between its marks, so its centre is a mean and needn't be a level. Weight in a distant band can pull a mark far out, and the centre too.", "Densities of states are of both spins, and are converged to about 5%, except beside narrow peaks and in dips. Those at the Fermi level are averaged over about 0.1 eV, so beside a steep edge they take in its tail.", "The rest of the states lies in shells that aren't named, such as most elements' outer s, or in no orbital, as between the atoms. Most metals' empty p shells aren't projected on, so their neighbours' counts and shares take in part of that weight.", "The d shell of La is wide enough to take in part of the neighbours' states, so its weight in the filled states and at the Fermi level can be too high.", "The f shell of La is empty in the free atom, so its count is mixed in from other states, and its weight in the filled states and at the Fermi level depends much on the projection."], "caution": "The crystal's structure or ground state is in some doubt; see the notes after the results.", "structure": {"cell": {"a": 7.894, "c": 15.349}, "sites": [["La", "4c", 0, 0, 0], ["La", "16l", 0.1764, 0.6764, 0.1395], ["Ag", "4a", 0, 0, 0.25], ["Si", "8h", 0.3885, 0.8885, 0]], "relaxed_in": "r²SCAN", "starting_structure": "a calculated one from the Alexandria database"}, "values": {"filled_shells": {"La 5d": {"electrons_per_atom": 2.2, "centre_eV": -1.37, "lower_mark_eV": -4.6, "upper_mark_eV": -0.2}, "La 4f": {"electrons_per_atom": 0.1, "centre_eV": -1.16, "lower_mark_eV": -4.1, "upper_mark_eV": -0.2}, "Ag 4d": {"electrons_per_atom": 9.7, "centre_eV": -4.93, "lower_mark_eV": -5.0, "upper_mark_eV": -4.9}, "Si 3p": {"electrons_per_atom": 2.8, "centre_eV": -2.12, "lower_mark_eV": -4.0, "upper_mark_eV": -0.8}}, "states_at_the_fermi_level_per_eV_per_atom": 0.93, "mean_states_per_eV_per_atom_in_ranges_from_the_fermi_level": {"−1.5 to 0 eV": 0.83, "−0.3 to 0 eV": 1.04, "0 to 0.3 eV": 1.02, "0 to 1.5 eV": 1.15}, "shares_at_the_fermi_level_percent": {"La 5d": 76, "La 4f": 6, "Si 3p": 5, "Ag 4d": 1, "the rest": 12}, "states_at_the_fermi_level_per_eV_per_atom_of_its_element": {"La 5d": 1.13, "La 4f": 0.09, "Ag 4d": 0.052, "Si 3p": 0.2}}, "ground_state": {"method": "r²SCAN", "program": "our DFT code", "energy_above_hull_meV_per_atom": 24, "magnetic_order": "antiferromagnetic", "kind_of_order_is_decided_in_this_method": false}, "notes_on_the_results": {"notes": ["Within 1.5 eV of the Fermi level the density of states, per eV and atom and averaged over about 0.1 eV, is highest (1.53) at the upper end of that range. Within 1.5 eV of the Fermi level it is lowest (0.43) at −1.20 eV.", "The remaining notes are on the crystal's structure and ground state.", "The magnetic order is undecided, since the lowest states are too close to rank with confidence. DFT often gives a metal weak moments that the real one lacks, so this one's may not be real."]}, "run_times": {"this_property": ["Our DFT code, r²SCAN single point with density of states, 2 runs (32 atoms, 75 k-points, 405-point k-mesh for the density of states, spin-polarised): 4.5 to 5.7 min each on 16 vCPUs (AMD EPYC)."]}}